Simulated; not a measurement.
{"formula": "HgHfSe2", "space_group": "R3m", "property": "spin–orbit splittings at the band edges", "method": {"name": "r²SCAN with spin–orbit coupling", "program": "dft", "known_error": "In our tests on 11 semiconductors with no atom heavier than tellurium, r²SCAN's split-off energies were typically 5% under the measured ones (in Carrier and Wei, arXiv:cond-mat/0403409), while its gaps are usually too narrow, and its spin splittings have had only one test against measurement (Sakano et al., arXiv:1205.3005)."}, "notes": ["The bands, and so the gap, were made self-consistent with spin–orbit coupling, with no atom moved.", "Coordinates of k are in the reciprocal axes of the conventional cell.", "The remaining notes are on the crystal's structure and ground state.", "Without spin–orbit coupling, a narrow gap in r²SCAN+rVV10 of a compound of Sb, Te, Hg or Tl can be too wide as well as too narrow."], "caution": "The crystal's structure or ground state is in some doubt; see the notes after the results.", "values": {"r²SCAN_gap_without_the_coupling_eV": 0.63, "r²SCAN_gap_with_the_coupling_eV": 0.6, "valence_top_at": "zone-boundary point k = (0, 0, 1.5)", "conduction_bottom_at": "zone-boundary point k = (0, 0.5, 1)", "valence_spin_splitting_meV": 0, "valence_spin_splitting_coefficient_α_eV_Å": "under 0.05", "conduction_spin_splitting_meV": 0, "conduction_spin_splitting_coefficient_α_eV_Å": "under 0.05"}, "structure": {"cell": {"a": 3.718, "c": 27.173}, "sites": [["Hg", "3a", 0, 0, 0], ["Hf", "3a", 0, 0, 0.1689], ["Se", "3a", 0, 0, 0.5602], ["Se", "3a", 0, 0, 0.7775]], "relaxed_in": "r²SCAN+rVV10", "starting_structure": "a calculated one from the Alexandria database"}, "ground_state": {"method": "r²SCAN+rVV10", "program": "dft", "energy_above_hull_meV_per_atom": 52, "magnetic_order": "none"}, "notes_on_the_results": {"notes": ["Without the coupling, neither edge is a threefold level that lies clear of the other bands, so no split-off energy is given.", "Spins at the valence edge: the band's two branches lie within 1 meV of each other. Near the zone-boundary point k = (0, 0, 1.5) they have no splitting that is linear in k, or one with a coefficient under 0.05 eV Å. The fit gives about 0.009, which is too small to be resolved here.", "Spins at the conduction edge: the band's two branches lie within 1 meV of each other. Near the zone-boundary point k = (0, 0.5, 1) they have no splitting that is linear in k, or one with a coefficient under 0.05 eV Å. The fit gives about 0.048, which is too small to be resolved here.", "The remaining notes are on the crystal's structure and ground state.", "The crystal's relaxation began in space group Cm with 4 atoms in the primitive cell, and ended within 0.03 Å of the higher symmetry of space group R3m.", "The crystal's strongest bonds, judged by their lengths, formed layers before its relaxation, and now form a three-dimensional network."]}, "run_times": {"this_property": ["r²SCAN single point, 2 runs (4 atoms): 12 s (100 k-points) and 28 s (400 k-points) on 4 vCPUs (Intel Xeon).", "r²SCAN single point with band energies, 3 runs (4 atoms, 225 k-points): from 12 s (bands at 11 k-points) to 46 s (bands at 288 k-points) on 4 vCPUs (Intel Xeon), summing to 77 s.", "r²SCAN+SOC single point with band energies (4 atoms, 147 k-points, with a search for the band edges over many further k-points): 23 s on 16 vCPUs (Intel Xeon).", "Together these used 14 vCPU-minutes."]}}